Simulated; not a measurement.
{"title": "SiH₂Cl₂(g) → SiH₂Cl* + Cl*, at the two atoms of one dimer (bare Ge and bare Ge) on otherwise H-covered Si₀.₅Ge₀.₅(001)-2×1, strained to the lattice of Si (−2.0%)", "sort": "dissociative adsorption", "process": "epitaxy on Si₀.₅Ge₀.₅ from the vapour, or its doping, pretreatment or contamination", "equation": "SiH₂Cl₂(g) → SiH₂Cl* + Cl*", "surface": "H-covered Si₀.₅Ge₀.₅(001)-2×1, strained to the lattice of Si (−2.0%): rows of dimers, eight to a cell. Each dangling bond bears H, except at the reacting site. The site is the two atoms of one dimer (Ge and Ge), which are bare. What it costs to uncover a site isn't counted. In the equation, * marks a group on the surface.", "molecules": ["dichlorosilane"], "series": [{"series": "dissociative adsorption, as the crystal changes (reaction: SiH₂Cl₂(g) → SiH₂Cl* + Cl*; face: (001)-2×1; cover of the other sites: H; strain: that of growth on Si; at the two atoms of one dimer (bare Ge and bare Ge))", "what_changes": "the crystal", "here": "Si₀.₅Ge₀.₅"}, {"series": "dissociative adsorption, as the site's atoms change (reaction: SiH₂Cl₂(g) → SiH₂Cl* + Cl*; crystal: Si₀.₅Ge₀.₅; face: (001)-2×1; cover of the other sites: H; site: the two atoms of one dimer; strain: that of growth on Si)", "what_changes": "the site's atoms", "here": "at the two atoms of one dimer (bare Ge and bare Ge)"}, {"series": "dissociative adsorption, as the reaction changes (crystal: Si₀.₅Ge₀.₅; face: (001)-2×1; cover of the other sites: H; strain: that of growth on Si; at the two atoms of one dimer (bare Ge and bare Ge))", "what_changes": "the reaction", "here": "SiH₂Cl₂(g) → SiH₂Cl* + Cl*"}], "method": {"slab": "The slab has 7 atomic layers, and was built, before its strain, at the weighted mean of the r²SCAN+rVV10 lattice constants of Si and Ge. Its atoms are in one fixed random arrangement, apart from the site's, and other arrangements would give other values. Its lowest two layers are held, as is the underside's ending of H. The top's reconstruction and cover were chosen, and weren't tested against others. For this record DFT relaxed all but the 64 held atoms of the slab's 158 (Ge₅₇Si₅₅H₄₆), in a periodic cell of 15.37 by 15.37 Å at 90° (2.36 nm²) that is 27.5 Å high.", "dft": "Plane-wave PAW DFT in our DFT code, with a cutoff of 510 eV (around which the plane waves fade out), the single k-point (0.25, 0.25), Gaussian smearing of 0.02 eV and a dipole correction. Each gas is one molecule in a box, at the same cutoff. Structures were converged on r²SCAN+rVV10's own forces, to 0.03 eV/Å unless a doubt says otherwise, by our optimiser, in which a learned potential only chooses the next point. Each energy is then a single point with a search for lower electronic states, magnetic ones included. The values in HSE06-D3(BJ), rev-vdW-DF2 and RPBE are such single points on r²SCAN+rVV10's structures, and not those methods' own minima or saddles. RPBE has no dispersion term, so can put a state that dispersion binds, as it does a large adsorbed molecule, far too high.", "search": "Paths were searched with the potential PET-MAD (PET-MAD-S 1.6, learned from r²SCAN without spin), with D3(BJ) added. From 2 choices of reacting atoms it relaxed 112 poses with the bonds half made, tried to climb from 20 of them to saddles, and drove the bonds from 10 other starts, and found 7 paths, repeats included. 3 of the lowest paths were then tried in DFT. The record gives one that runs downhill from the gas if there is one, and otherwise the lowest, preferring those without side reactions. Each saddle has a negative curvature in DFT, and was followed down on both sides. A lower path, or another reaction altogether, may exist. Any barrier between the gas and the path's start wasn't searched for in DFT.", "clusters": "A value “on a cluster” is the slab's in HSE06-D3(BJ), plus the named method's less HSE06-D3(BJ)'s on H14Cl2Ge6Si4, which is cut from each structure around the reacting atoms, with H on its 12 cut bonds. A gas is its own cluster. Those runs are our DFT code's, all-electron and scalar-relativistic, with the functionals in x2c-TZVPPall with added diffuse functions, and with no counterpoise correction. Whatever the cluster leaves out, such as most of a molecule's binding by dispersion, stays the hybrid's. As a test of the cut, the change from r²SCAN+rVV10 to HSE06-D3(BJ) in the barrier differs by 0.05 eV between cluster and slab, or 13% of that value.", "zero_point_terms": "They are harmonic, from the vibrations of 11 atoms at and around the reacting bonds, with all the others held. Each is for r²SCAN+rVV10's own states, and needn't suit a method whose value is between others.", "warnings": "The optimiser's points go through the program's interface for dynamics, which can warn of a trajectory's energy whenever the search jumps to an unrelated structure. A real change of electronic state at a given structure shows against its single point, and is then listed as a doubt."}, "known_errors": ["This sort of step missed our check against measurements. Against 3 measured activation energies of hydrides' and HCl's sticking on Si(001) and Ge(001), with zero-point terms added and the lowest of our mechanisms for each, r²SCAN+rVV10 was off by 0.33 eV on average (98% of their mean size), and too low in each. On the same structures the error was 0.26 eV (77%) in HSE06-D3(BJ), 0.21 eV (62%) in rev-vdW-DF2, 0.19 eV (57%) in RPBE. An apparent activation energy of sticking is only a rough measure of the saddle's energy from the gas.", "In 94 random steps of this kind, a second search with two to four times the tries found a path more than 0.1 eV lower, or one with no barrier, in 6, where barriers averaged 1.0 eV. Six slower ones hadn't ended, and neither search can find a mechanism that wasn't among its routes.", "On our structures, mostly of non-metals, VASP's single points repeated 133 of r²SCAN+rVV10's barriers to 0.008 eV on average (1% of their mean size), and 159 reaction energies to 0.012 eV (1%). A finer k-mesh moved such values by under 0.01 eV on average (under 1%), and by 0.17 eV at most.", "Energies are electronic ones, extrapolated to no smearing, with no zero-point, thermal or entropy terms and no spin–orbit coupling. They hold for this slab and coverage, and the slab's size wasn't varied for this case."], "reacting_bonds": {"site_and_mechanism": "SiH₂Cl goes to a surface Ge atom and Cl to the other", "bonds_to_form": ["Si159–Ge12", "Cl160–Ge11"], "bonds_to_break": ["Si159–Cl160"]}, "outcome": "One saddle was found on the path.", "values": [{"quantity": "barrier", "definition": "The energy of the saddle less that of the adsorbed complex. The path itself starts 0.04 eV above the latter, and no barrier between those two was calculated.", "eV": {"r²SCAN+rVV10": 0.39, "HSE06-D3(BJ)": 0.44, "rev-vdW-DF2": 0.53, "RPBE": 0.43, "ωB97M-V on a cluster": 0.57}, "agreement": "The slab's 3 methods with dispersion span 0.14 eV, or 36% of r²SCAN+rVV10's value.", "zero_point_term_to_add_eV": {"r²SCAN+rVV10": -0.02}}, {"quantity": "saddle's energy from the gas", "definition": "The energy of the saddle less that of the reactants apart. It's negative where the saddle lies below the gas's level.", "eV": {"r²SCAN+rVV10": -0.04, "HSE06-D3(BJ)": -0.15, "rev-vdW-DF2": 0.11, "RPBE": 0.65, "ωB97M-V on a cluster": -0.01}, "agreement": "The slab's 3 methods with dispersion disagree on the sign, and span 0.26 eV. RPBE, without dispersion, has the opposite sign to r²SCAN+rVV10.", "zero_point_term_to_add_eV": {"r²SCAN+rVV10": -0.01}}, {"quantity": "reverse barrier", "definition": "The energy of the saddle less that of the path's end.", "eV": {"r²SCAN+rVV10": 1.53, "HSE06-D3(BJ)": 1.61, "rev-vdW-DF2": 1.38, "RPBE": 1.35, "ωB97M-V on a cluster": 1.67}, "agreement": "The slab's 3 methods with dispersion span 0.23 eV, or 15% of r²SCAN+rVV10's value.", "zero_point_term_to_add_eV": {"r²SCAN+rVV10": -0.02}}, {"quantity": "largest rise", "definition": "Each method's own largest rise from one state to a later one, between the reactants and the products, among the states that it calculated. In r²SCAN+rVV10 it's from the adsorbed complex to the saddle.", "eV": {"r²SCAN+rVV10": 0.39, "HSE06-D3(BJ)": 0.44, "rev-vdW-DF2": 0.53, "RPBE": 0.65, "ωB97M-V on a cluster": 0.57}, "agreement": "The slab's 3 methods with dispersion span 0.14 eV, or 36% of r²SCAN+rVV10's value.", "zero_point_term_to_add_eV": {"r²SCAN+rVV10": -0.02}}, {"quantity": "adsorption energy", "definition": "The energy of the adsorbed complex less that of the reactants apart. It's negative where the gas binds, before it reacts. Only places near the reacting sites were searched.", "eV": {"r²SCAN+rVV10": -0.43, "HSE06-D3(BJ)": -0.59, "rev-vdW-DF2": -0.42, "RPBE": 0.22, "ωB97M-V on a cluster": -0.58}, "agreement": "The slab's 3 methods with dispersion agree on the sign, and span 0.17 eV, or 40% of r²SCAN+rVV10's value. RPBE, without dispersion, has the opposite sign to r²SCAN+rVV10.", "zero_point_term_to_add_eV": {"r²SCAN+rVV10": 0.01}}, {"quantity": "reaction energy", "definition": "The energy of the path's end less that of the reactants apart. It's negative where the step releases energy. The product is the minimum in which this path ends, and may not be the lowest.", "eV": {"r²SCAN+rVV10": -1.58, "HSE06-D3(BJ)": -1.76, "rev-vdW-DF2": -1.27, "RPBE": -0.71, "ωB97M-V on a cluster": -1.68}, "agreement": "The slab's 3 methods with dispersion agree on the sign, and span 0.49 eV, or 31% of r²SCAN+rVV10's value. RPBE, without dispersion, has the same sign as r²SCAN+rVV10.", "zero_point_term_to_add_eV": {"r²SCAN+rVV10": 0.01}}, {"quantity": "reaction energy to the lowest product found", "definition": "The same equation's energy, to the lowest product of a separate search over sites and conformers, which a learned potential proposed and DFT relaxed. No path to that product was calculated. This case's series take this value. Its route or site, before it relaxed: SiH₂Cl goes to a surface Ge atom and Cl to the other. In it Ge11 is bonded to Si159, Si27, Ge23 and Ge12; Ge12 is bonded to Cl160, Ge24, Ge28 and Ge11; Si159 is bonded to H162, H163, Cl161 and Ge11; Cl160 is bonded to Ge12.", "eV": {"r²SCAN+rVV10": -1.63, "HSE06-D3(BJ)": -1.83, "rev-vdW-DF2": -1.33, "RPBE": -0.69}, "agreement": "The slab's 3 methods with dispersion agree on the sign, and span 0.50 eV, or 31% of r²SCAN+rVV10's value. RPBE, without dispersion, has the same sign as r²SCAN+rVV10."}], "rate_constants": {"about": "log₁₀ of rates in s⁻¹ over one saddle at one site, by harmonic transition-state theory. Each takes its method's energies, and r²SCAN+rVV10's quantum vibrations of the atoms that the zero-point terms cover, with those under 50 cm⁻¹ raised to that. The spread is that of the methods with dispersion. It isn't the whole error, since tunnelling, other paths, anharmonic motion and the other atoms' entropy are left out. None is given where a barrier is too low for the theory, or from a molecule that the method binds by under 3kT. They haven't been checked against measurements, and aren't rates of growth or etching.", "tables": [{"of": "From the gas over the saddle. It's for a free site and an ideal gas at 1 Torr, and holds while adsorbed molecules mostly desorb again. None is given where they would mostly fill the site.", "rates": [{"celsius": 400, "log10_per_second": {"r²SCAN+rVV10": 1.1, "HSE06-D3(BJ)": 1.9, "rev-vdW-DF2": -0.1, "RPBE": -4.1, "ωB97M-V on a cluster": 0.8}, "spread_in_decades": 2.0}, {"celsius": 600, "log10_per_second": {"r²SCAN+rVV10": 1.2, "HSE06-D3(BJ)": 1.8, "rev-vdW-DF2": 0.3, "RPBE": -2.8, "ωB97M-V on a cluster": 1.0}, "spread_in_decades": 1.5}, {"celsius": 800, "log10_per_second": {"r²SCAN+rVV10": 1.3, "HSE06-D3(BJ)": 1.8, "rev-vdW-DF2": 0.6, "RPBE": -1.9, "ωB97M-V on a cluster": 1.2}, "spread_in_decades": 1.2}, {"celsius": 1000, "log10_per_second": {"r²SCAN+rVV10": 1.5, "HSE06-D3(BJ)": 1.9, "rev-vdW-DF2": 0.8, "RPBE": -1.3, "ωB97M-V on a cluster": 1.3}, "spread_in_decades": 1.1}]}, {"of": "From the adsorbed complex over the saddle. The molecule can desorb instead, so this doesn't rank gases by how readily they react.", "rates": [{"celsius": 400, "log10_per_second": {"r²SCAN+rVV10": 9.0, "HSE06-D3(BJ)": 8.6, "rev-vdW-DF2": 8.0, "RPBE": null, "ωB97M-V on a cluster": 7.7}, "spread_in_decades": 1.3}, {"celsius": 600, "log10_per_second": {"r²SCAN+rVV10": 9.7, "HSE06-D3(BJ)": 9.4, "rev-vdW-DF2": 8.8, "RPBE": null, "ωB97M-V on a cluster": 8.6}, "spread_in_decades": 1.1}, {"celsius": 800, "log10_per_second": {"r²SCAN+rVV10": 10.1, "HSE06-D3(BJ)": 9.8, "rev-vdW-DF2": 9.4, "RPBE": null, "ωB97M-V on a cluster": 9.2}, "spread_in_decades": 0.9}, {"celsius": 1000, "log10_per_second": {"r²SCAN+rVV10": 10.4, "HSE06-D3(BJ)": 10.1, "rev-vdW-DF2": 9.8, "RPBE": null, "ωB97M-V on a cluster": 9.6}, "spread_in_decades": 0.8}]}, {"of": "Backwards from the path's end over the saddle.", "rates": [{"celsius": 400, "log10_per_second": {"r²SCAN+rVV10": 1.0, "HSE06-D3(BJ)": 0.4, "rev-vdW-DF2": 2.1, "RPBE": 2.3, "ωB97M-V on a cluster": 0.0}, "spread_in_decades": 2.1}, {"celsius": 600, "log10_per_second": {"r²SCAN+rVV10": 3.6, "HSE06-D3(BJ)": 3.1, "rev-vdW-DF2": 4.5, "RPBE": 4.6, "ωB97M-V on a cluster": 2.8}, "spread_in_decades": 1.7}, {"celsius": 800, "log10_per_second": {"r²SCAN+rVV10": 5.2, "HSE06-D3(BJ)": 4.8, "rev-vdW-DF2": 5.9, "RPBE": 6.1, "ωB97M-V on a cluster": 4.6}, "spread_in_decades": 1.3}, {"celsius": 1000, "log10_per_second": {"r²SCAN+rVV10": 6.4, "HSE06-D3(BJ)": 6.0, "rev-vdW-DF2": 7.0, "RPBE": 7.1, "ωB97M-V on a cluster": 5.8}, "spread_in_decades": 1.2}]}]}, "states": {"about": "All of these are r²SCAN+rVV10's, unless a key names another method. An atom's number is its place in the cell, and a bonded neighbour is any atom within about 1.3 times the sum of the covalent radii, which at a saddle can be a mere contact. Energies count from the surface before the step, with any arriving gas far away. An imaginary wavenumber is from DFT's curvature along a direction that the optimiser's model gave, so its size is a lower limit. Stiff vibrations are the harmonic ones above 1300 cm⁻¹, of the atoms around the reacting bonds alone. Bader's charges are left out where their basins were doubtful, and on a slab with covalent bonds between like atoms, where their signs can mislead. Löwdin's are on another scale, and are too positive by the electrons that their orbitals miss, as their mean shows. A slab's gap and edges are those of the whole thin slab at its k-points, surface states and underside included, so they aren't the material's own. Those points omit Γ, so they can overstate even the slab's gap, and serve only to compare states. Where a molecule has no bound empty level, its LUMO is a state of its box. The dipole is the whole cell's, and is positive where its positive end is on top.", "in_order": [{"state": "the surface before the step", "is": "a minimum", "bonded_neighbours_Å": {"Ge11": "Si27 2.46, Ge12 2.48, Ge23 2.50", "Ge12": "Ge24 2.40, Ge28 2.41, Ge11 2.48"}, "loewdin_charges_e": {"Ge11": -0.13, "Ge12": 0.22, "mean of all atoms": 0.03}, "gap_eV": {"r²SCAN+rVV10": 1.13, "HSE06-D3(BJ)": 1.54}, "band_edges_from_the_vacuum_eV": {"r²SCAN+rVV10": {"highest_filled": -5.02, "lowest_empty": -3.89}, "HSE06-D3(BJ)": {"highest_filled": -5.21, "lowest_empty": -3.67}}, "dipole_e_Å": 0.19}, {"state": "the arriving gas", "is": "a molecule of SiH₂Cl₂", "lengths_Å": {"Si159–Cl160": 2.04}, "stiff_vibrations_per_cm": [2268, 2280], "bonded_neighbours_Å": {"Si159": "H162 1.47, H163 1.47, Cl160 2.04, Cl161 2.04", "Cl160": "Si159 2.04"}, "loewdin_charges_e": {"Si159": 0.97, "Cl160": -0.24, "mean of all atoms": 0.07}, "homo_lumo_gap_eV": {"r²SCAN+rVV10": 7.38, "HSE06-D3(BJ)": 8.03}}, {"state": "the adsorbed complex", "is": "a minimum off the path, the lowest that was found with the gas whole, which may lie at another site", "energy_eV": -0.43, "lengths_Å": {"Si159–Cl160": 2.03, "Cl161–Ge12": 3.07, "Si159–H153": 2.99}, "stiff_vibrations_per_cm": [2259, 2287], "bonded_neighbours_Å": {"Ge12": "Ge24 2.41, Ge28 2.41, Ge11 2.50", "H153": "Si9 1.50", "Si159": "H162 1.47, H163 1.47, Cl160 2.03, Cl161 2.06", "Cl160": "Si159 2.03", "Cl161": "Si159 2.06"}, "loewdin_charges_e": {"Ge12": 0.22, "H153": -0.07, "Si159": 0.94, "Cl160": -0.21, "Cl161": -0.19, "mean of all atoms": 0.03}, "gap_eV": {"r²SCAN+rVV10": 1.32, "HSE06-D3(BJ)": 1.73}, "dipole_e_Å": 0.28}, {"state": "the path's start", "is": "a minimum", "energy_eV": -0.4, "lengths_Å": {"Si159–Ge12": 3.78, "Cl160–Ge11": 2.86, "Si159–Cl160": 2.08}}, {"state": "the saddle", "is": "a saddle", "energy_eV": -0.04, "lengths_Å": {"Si159–Ge12": 2.64, "Cl160–Ge11": 2.39, "Si159–Cl160": 2.34}, "angles_deg": {"Cl160–Si159–Ge12": 82, "Si159–Cl160–Ge11": 101}, "imaginary_wavenumber_per_cm": 97, "stiff_vibrations_per_cm": [2187, 2235], "bonded_neighbours_Å": {"Ge11": "Si27 2.37, Cl160 2.39, Ge23 2.41, Ge12 2.45", "Ge12": "Ge24 2.44, Ge28 2.44, Ge11 2.45, Si159 2.64", "Si159": "H163 1.48, H162 1.48, Cl161 2.12, Cl160 2.34, Ge12 2.64", "Cl160": "Si159 2.34, Ge11 2.39"}, "loewdin_charges_e": {"Ge11": 0.21, "Ge12": -0.1, "Si159": 0.77, "Cl160": -0.12, "mean of all atoms": 0.03}, "gap_eV": {"r²SCAN+rVV10": 1.85, "HSE06-D3(BJ)": 2.27}, "dipole_e_Å": -0.25}, {"state": "the path's end", "is": "a minimum", "energy_eV": -1.58, "lengths_Å": {"Si159–Ge12": 2.37, "Cl160–Ge11": 2.19, "Si159–Cl160": 4.06}, "stiff_vibrations_per_cm": [2211, 2224], "bonded_neighbours_Å": {"Ge11": "Cl160 2.19, Si27 2.38, Ge23 2.42, Ge12 2.49", "Ge12": "Si159 2.37, Ge24 2.42, Ge28 2.42, Ge11 2.49", "Si159": "H162 1.48, H163 1.48, Cl161 2.06, Ge12 2.37", "Cl160": "Ge11 2.19"}, "loewdin_charges_e": {"Ge11": 0.29, "Ge12": -0.06, "Si159": 0.67, "Cl160": -0.27, "mean of all atoms": 0.03}, "gap_eV": {"r²SCAN+rVV10": 1.86, "HSE06-D3(BJ)": 2.29}, "dipole_e_Å": -0.05}]}, "structures": {"about": "Positions in Å of the reacting groups and the atoms that hold them, with the vacuum along +z. The slab is periodic in its plane, so two bonded atoms may be printed a cell apart. The minima and saddles are r²SCAN+rVV10's.", "the path's start": "Ge11 8.75 7.74 15.05; Ge12 11.16 7.73 15.76; Ge23 7.78 5.73 14.12; Ge24 11.47 5.84 14.16; Si27 7.84 9.68 14.00; Ge28 11.46 9.52 14.04; Si159 8.92 8.64 18.66; Cl160 7.32 7.95 17.52; Cl161 8.15 9.36 20.41; H162 9.79 7.49 18.94; H163 9.55 9.74 17.91", "the saddle": "Ge11 8.58 7.74 15.09; Ge12 10.99 7.72 15.52; Ge23 7.76 5.70 14.12; Ge24 11.49 5.78 14.14; Si27 7.82 9.71 14.01; Ge28 11.48 9.58 14.02; Si159 10.60 7.79 18.12; Cl160 8.36 7.87 17.47; Cl161 9.84 7.83 20.11; H162 11.27 6.47 18.21; H163 11.37 9.05 18.19", "the path's end": "Ge11 8.42 7.75 15.28; Ge12 10.91 7.71 15.38; Ge23 7.79 5.73 14.11; Ge24 11.47 5.74 14.10; Si27 7.83 9.69 14.03; Ge28 11.47 9.63 14.01; Si159 11.61 7.66 17.64; Cl160 7.57 7.81 17.30; Cl161 10.95 9.33 18.64; H162 11.04 6.46 18.30; H163 13.09 7.62 17.75"}, "run_times": ["relaxations with the learned potential PET-MAD and D3(BJ) (158 atoms): 39 s on 8 vCPUs (AMD EPYC).", "r²SCAN+rVV10 relaxation in our DFT code, with the learned potential PET-MAD choosing the steps, 9 runs (158 to 163 atoms): 86 to 221 s each on 16 vCPUs (AMD EPYC, Intel Xeon).", "r²SCAN+rVV10 single point in our DFT code, with a search for lower electronic states, 12 runs (158 to 163 atoms): 181 to 351 s each on 16 vCPUs (AMD EPYC, AMD EPYC 9755, Intel Xeon).", "search for the step's paths with the learned potential PET-MAD and D3(BJ) (163 atoms): 3,978 s on 16 vCPUs (AMD EPYC).", "r²SCAN+rVV10 relaxation of a molecule in our DFT code, with the learned potential PET-MAD choosing the steps (5 atoms): 17 s on 8 vCPUs (AMD EPYC).", "r²SCAN+rVV10 single point of a molecule in our DFT code, with a search for lower electronic states (5 atoms): 21 s on 8 vCPUs (AMD EPYC).", "r²SCAN+rVV10 search for saddles and their ends in our DFT code, with the learned potential PET-MAD choosing the steps (163 atoms): 2,137 s on 16 vCPUs (AMD EPYC).", "search for the lowest product with the learned potential PET-MAD and D3(BJ) (163 atoms): 432 s on 16 vCPUs (AMD EPYC).", "rev-vdW-DF2 single point in our DFT code, with a search for lower electronic states, 2 runs (158 to 163 atoms): 116 to 281 s each on 16 vCPUs (AMD EPYC, AMD EPYC 9755).", "RPBE single point in our DFT code, with a search for lower electronic states, 2 runs (158 to 163 atoms): 159 to 245 s each on 16 vCPUs (AMD EPYC, AMD EPYC 9755).", "HSE06-D3(BJ) single point in our DFT code, with a search for lower electronic states (163 atoms): 33 s on one H100.", "ωB97M-V single point in our DFT code, with a search for lower electronic states (163 atoms): 121 s on one H100.", "rev-vdW-DF2 single point of a molecule in our DFT code, with a search for lower electronic states (5 atoms): 11 s on 8 vCPUs (AMD EPYC).", "RPBE single point of a molecule in our DFT code, with a search for lower electronic states (5 atoms): 7 s on 8 vCPUs (AMD EPYC).", "HSE06-D3(BJ) single point of a molecule in our DFT code, with a search for lower electronic states (5 atoms): 16 s on 8 vCPUs (AMD EPYC).", "HSE06-D3(BJ) single point in our DFT code, with a search for lower electronic states (158 atoms): 27 s on one H200.", "rev-vdW-DF2 single points on 3 structures in our DFT code, with a search for lower electronic states (163 atoms): 443 s on 16 vCPUs (AMD EPYC).", "RPBE single points on 3 structures in our DFT code, with a search for lower electronic states (163 atoms): 459 s on 16 vCPUs (Intel Xeon).", "HSE06-D3(BJ) single points on 3 structures in our DFT code, with a search for lower electronic states (163 atoms): 88 s on one H200.", "r²SCAN+rVV10 force constants by finite differences in our DFT code, 4 runs (158 to 163 atoms): 944 to 2,084 s each on 16 vCPUs (AMD EPYC).", "r²SCAN+rVV10 force constants by finite differences in our DFT code (5 atoms): 58 s on 8 vCPUs (AMD EPYC).", "single points of a molecule or a capped cluster in HSE06-D3(BJ), ωB97M-V, r²SCAN+rVV10, in a triple-zeta basis, in our DFT code, 2 runs (5 to 21 atoms): 3 to 40 s each on 8 vCPUs (AMD EPYC).", "single points of a molecule or a capped cluster in HSE06-D3(BJ), ωB97M-V, r²SCAN+rVV10, in a triple-zeta basis, in our DFT code, 3 runs (26 atoms): 34 to 43 s each on 16 vCPUs (AMD EPYC)."]}